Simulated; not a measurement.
{"material": "amorphous SiO₂/largely crystalline HfO₂ with an oxide layer of 50% Al and 50% Tc", "family": "dipole layers between amorphous silica and largely crystalline hafnia", "design": {"dopant": "Tc", "codopant": "Al", "share": 50}, "added_cations_1e14_per_cm2": {"Al": 3.63, "Tc": 3.63}, "method": "Learned potentials made this structure. NEP89 quenched the two films, and PET-MAD relaxed them, and then, with every mass set to 25 u, melted the middle of the stack at 5000 K, held it at 3200 K for 4.5 ps, cooled it to 1400 K in 9 ps and then to 100 K, and relaxed it. r²SCAN at 500 eV (PAW, Γ point, dipole correction) then relaxed it for up to 12 steps, towards 0.12 eV/Å. Atoms tagged 0 stayed where the potentials put them, and those tagged 2 moved as one body. The undoped stacks' and crystalline oxides' values were calculated beforehand in the DFT code, with the same PAW files. A threshold shift is the vacuum step of a blank, which is the same stack with a layer of HfO₂, less this stack's. In trials with Tc alone, no chain of bonds joined the silica to the hafnia in 8 of 11 cells. The shift of such a cell is that of two separate faces with the oxide between them, and not of a bonded gate stack.", "check_against_measurements": "This method missed its check: for six elements, differences between mean shifts were 0.32 V off, where 0.25 was allowed and predicting no change gives 0.44. That supports a large change's direction, and not its size. The other quantities are unchecked. Measured with Al alone, in other stacks: +40 mV for each 10¹⁴/cm² (Suarez-Segovia et al., IEEE Electron Device Letters), and +0.12 V for 0.56 nm of its oxide (Zheng et al., IEEE Transactions on Electron Devices, 2022). No measured shift was compared for Tc.", "limits": "There is no silicon channel, gate metal or fixed charge, and the layer was put at the interface by hand. The potentials have no explicit long-range electrostatics. PET-MAD's energies favour large dipoles more than r²SCAN's do, so it probably exaggerates differences between layers. The slab's free faces can set its gap. The melt's height is fixed by an assumed volume for each oxide, which the added thickness mostly repeats.", "note": "This is one small glass. Its step scatters from glass to glass by 0.6 to 1.2 V, depending on the layer, so only the mean of many is a prediction. A state's shares are as the DFT code divides it among the atoms, and another division would give other shares.", "zero_of_the_shifts": "The blank only adds HfO₂ to HfO₂, which should shift nothing, yet its vacuum step lies 0.26 ± 0.05 V from that of the stack with no layer, for an unknown cause. So the zero of these shifts is unsure by about that much, and those from the blank were mostly more negative than the measured ones.", "r2SCAN": {"vacuum_step_hafnia_less_silica_eV": -0.992, "slab_gap_eV": 0.926, "highest_filled_state_shares": {"O": 0.93, "Si": 0.01, "Hf": 0.0, "Tc": 0.01, "Al": 0.05}, "lowest_empty_state_shares": {"O": 0.47, "Si": 0.0, "Hf": 0.03, "Tc": 0.51, "Al": 0.0}, "threshold_shift_V": 0.445, "largest_force_left_eV_per_angstrom": 0.083, "dopants": {"Al": {"effective_coordination_number": 4.19, "oxygen_bond_angstrom": 1.803, "share_of_its_oxygens_on_Si": 0.27, "share_of_its_oxygens_on_Hf": 0.47}, "Tc": {"effective_coordination_number": 3.98, "oxygen_bond_angstrom": 1.744, "share_of_its_oxygens_on_Si": 0.0, "share_of_its_oxygens_on_Hf": 0.47}}, "Si_O_Si_bridges": 45, "oxygens_on_one_Si": 5, "O_O_bonds": 0}, "structure_from_the_learned_potentials": {"cell_angstrom": [10.5, 10.5, 31.0], "elements": "O O Si Si O O O O O Si O O O Si Si Si O O Si O Si O O Si O Si O Si O O O O O O O Si Si O Si O Si Si Si O O O Si Si O Si O O O O Si O O Si O O O O O O Si O O O O O Si O Hf O O O O Hf Hf Hf O O O O O Hf O Hf O Hf O O O O Hf Hf O O Hf O O O Hf Hf Hf O O O O Hf O O Hf O O Hf Hf O O O O O O O O Hf O Hf O O O O Hf O O O Hf Hf O Hf O O Hf O Tc Tc O O O O Al O Al O O O O Al Tc Tc O O O Al O O O O O O O O", "tags": "0101110001010011111010110011101101100000001000010100000110111011010100112212122211112121211122221212111212221122211211221221111211121221222112121111111111111111111111111111", "positions_angstrom": [[4.548, 9.423, 6.492], [9.827, 3.506, 9.647], [1.286, 8.733, 9.101], [0.656, 2.363, 10.041], [3.803, 1.687, 13.27], [3.536, 0.816, 10.77], [8.358, 1.677, 8.663], [8.595, 7.397, 7.956], [8.01, 4.345, 7.768], [4.918, 6.538, 10.423], [7.079, 8.586, 6.003], [0.085, 1.274, 11.04], [4.397, 6.359, 8.879], [4.321, 5.8, 7.383], [5.702, 8.831, 12.126], [3.468, 0.44, 12.367], [8.904, 8.621, 10.183], [10.423, 4.907, 11.954], [9.288, 4.672, 10.905], [0.946, 1.65, 8.645], [9.384, 7.326, 9.355], [2.76, 8.645, 8.414], [5.94, 1.393, 9.89], [6.788, 4.886, 12.164], [8.089, 6.135, 5.777], [7.242, 4.876, 6.423], [7.101, 9.64, 11.796], [4.391, 1.929, 9.982], [4.52, 9.759, 12.665], [6.336, 0.711, 5.521], [5.134, 8.102, 10.77], [3.801, 5.821, 11.354], [6.229, 2.314, 7.56], [6.075, 7.771, 13.294], [8.048, 7.652, 15.136], [0.662, 1.818, 7.034], [0.393, 9.435, 6.427], [3.767, 2.085, 8.494], [6.037, 2.273, 5.962], [2.039, 2.406, 6.458], [8.977, 3.139, 8.232], [6.831, 1.205, 8.561], [0.658, 10.396, 11.689], [0.237, 0.528, 6.128], [6.647, 10.227, 7.94], [4.456, 2.57, 5.822], [3.451, 2.866, 7.077], [8.587, 8.973, 11.732], [1.895, 8.942, 5.985], [4.079, 4.331, 11.965], [9.952, 2.892, 6.949], [6.951, 3.549, 5.451], [3.434, 4.455, 7.359], [9.718, 8.455, 5.834], [8.378, 7.651, 6.369], [4.327, 3.36, 10.688], [1.669, 3.33, 10.727], [3.227, 8.516, 6.84], [9.811, 9.824, 12.355], [2.862, 4.167, 13.021], [1.92, 10.495, 12.674], [3.613, 6.975, 6.512], [7.952, 3.967, 11.466], [6.312, 5.814, 10.883], [6.135, 9.835, 6.442], [8.94, 5.929, 10.001], [0.512, 7.299, 9.278], [7.455, 5.568, 13.466], [0.296, 9.447, 8.04], [5.799, 5.492, 6.817], [7.544, 7.163, 13.719], [1.265, 9.482, 10.493], [1.483, 0.092, 24.02], [5.318, 8.847, 23.54], [6.359, 8.744, 19.895], [0.114, 0.096, 25.492], [8.23, 10.207, 18.007], [9.32, 1.842, 25.12], [1.482, 7.092, 24.018], [9.32, 8.841, 25.122], [4.885, 3.489, 17.78], [3.766, 8.921, 19.352], [8.676, 1.559, 20.6], [5.588, 0.391, 18.815], [5.363, 7.095, 25.498], [7.672, 7.207, 20.149], [8.175, 0.092, 25.548], [5.306, 5.269, 21.403], [2.595, 1.842, 23.736], [0.117, 5.363, 21.463], [4.058, 3.654, 21.666], [1.335, 3.607, 21.896], [0.115, 7.095, 25.493], [8.174, 3.593, 25.547], [4.067, 8.841, 25.123], [6.731, 7.093, 24.024], [6.476, 2.366, 19.707], [0.067, 5.348, 23.535], [7.54, 0.072, 19.78], [7.843, 1.843, 23.736], [7.288, 2.448, 17.1], [1.085, 9.16, 19.772], [2.568, 3.54, 20.16], [1.482, 3.593, 24.019], [5.077, 8.951, 21.402], [8.174, 7.092, 25.549], [5.363, 0.094, 25.497], [7.844, 5.344, 23.735], [2.023, 3.45, 18.131], [5.112, 1.86, 21.364], [7.845, 8.842, 23.736], [5.363, 3.594, 25.499], [4.067, 5.342, 25.125], [0.153, 2.344, 17.158], [9.402, 6.831, 21.031], [4.068, 1.841, 25.125], [4.43, 9.762, 17.464], [6.452, 7.1, 21.936], [0.068, 8.847, 23.536], [5.317, 5.347, 23.541], [2.619, 0.512, 17.964], [0.114, 3.594, 25.491], [2.922, 3.593, 25.547], [10.31, 8.621, 16.757], [9.251, 3.852, 21.463], [10.36, 1.997, 21.473], [6.56, 3.477, 21.915], [6.732, 0.092, 24.025], [3.806, 0.018, 21.484], [3.687, 1.932, 19.912], [3.817, 5.205, 19.742], [2.923, 0.092, 25.547], [7.96, 8.544, 16.923], [0.067, 1.847, 23.534], [2.596, 8.843, 23.732], [0.92, 0.13, 21.871], [9.319, 5.342, 25.121], [6.731, 3.593, 24.024], [5.316, 1.848, 23.541], [2.337, 0.177, 19.983], [6.391, 0.166, 21.781], [2.922, 7.092, 25.546], [0.063, 8.701, 21.334], [2.595, 5.343, 23.734], [5.808, 2.089, 17.784], [1.19, 9.092, 15.816], [6.932, 5.221, 20.157], [10.407, 5.078, 16.936], [9.04, 3.698, 18.881], [5.48, 4.172, 12.762], [2.588, 2.593, 14.123], [4.995, 1.064, 16.577], [7.77, 3.497, 20.466], [8.737, 9.176, 20.672], [8.586, 7.604, 12.555], [1.088, 0.269, 15.567], [1.26, 7.057, 21.916], [1.201, 3.832, 12.384], [3.55, 6.977, 19.162], [0.079, 3.863, 18.054], [1.975, 6.9, 18.651], [8.067, 7.154, 18.242], [0.788, 4.769, 19.644], [2.004, 1.935, 17.09], [1.049, 8.317, 14.344], [4.593, 6.906, 17.853], [1.121, 1.883, 19.958], [2.848, 2.532, 15.774], [4.129, 7.125, 21.032], [6.007, 8.906, 16.762], [0.948, 2.638, 13.559], [2.824, 8.752, 16.458]]}, "structure_after_r2SCAN": {"cell_angstrom": [10.5, 10.5, 31.0], "elements": "O O Si Si O O O O O Si O O O Si Si Si O O Si O Si O O Si O Si O Si O O O O O O O Si Si O Si O Si Si Si O O O Si Si O Si O O O O Si O O Si O O O O O O Si O O O O O Si O Hf O O O O Hf Hf Hf O O O O O Hf O Hf O Hf O O O O Hf Hf O O Hf O O O Hf Hf Hf O O O O Hf O O Hf O O Hf Hf O O O O O O O O Hf O Hf O O O O Hf O O O Hf Hf O Hf O O Hf O Tc Tc O O O O Al O Al O O O O Al Tc Tc O O O Al O O O O O O O O", "tags": "0101110001010011111010110011101101100000001000010100000110111011010100112212122211112121211122221212111212221122211211221221111211121221222112121111111111111111111111111111", "positions_angstrom": [[4.548, 9.423, 6.492], [9.827, 3.484, 9.653], [1.286, 8.733, 9.101], [0.653, 2.35, 10.048], [3.738, 1.633, 13.39], [3.534, 0.826, 10.826], [8.358, 1.677, 8.663], [8.595, 7.397, 7.956], [8.01, 4.345, 7.768], [4.88, 6.507, 10.437], [7.079, 8.586, 6.003], [0.078, 1.258, 11.037], [4.397, 6.359, 8.879], [4.321, 5.8, 7.383], [5.663, 8.794, 12.152], [3.442, 0.424, 12.42], [8.875, 8.531, 10.264], [10.396, 4.84, 11.982], [9.275, 4.632, 10.915], [0.946, 1.65, 8.645], [9.379, 7.299, 9.364], [2.76, 8.645, 8.414], [5.93, 1.387, 9.886], [6.766, 4.859, 12.16], [8.089, 6.135, 5.777], [7.242, 4.876, 6.423], [7.067, 9.584, 11.824], [4.379, 1.916, 9.992], [4.502, 9.744, 12.697], [6.336, 0.711, 5.521], [5.08, 8.07, 10.802], [3.773, 5.777, 11.372], [6.229, 2.314, 7.56], [6.018, 7.718, 13.312], [7.828, 7.515, 15.296], [0.662, 1.818, 7.034], [0.393, 9.435, 6.427], [3.767, 2.085, 8.494], [6.037, 2.273, 5.962], [2.039, 2.406, 6.458], [8.977, 3.139, 8.232], [6.831, 1.205, 8.561], [0.64, 10.38, 11.696], [0.237, 0.528, 6.128], [6.647, 10.227, 7.94], [4.456, 2.57, 5.822], [3.451, 2.866, 7.077], [8.563, 8.935, 11.803], [1.895, 8.942, 5.985], [4.043, 4.291, 12.005], [9.952, 2.892, 6.949], [6.951, 3.549, 5.451], [3.434, 4.455, 7.359], [9.718, 8.455, 5.834], [8.378, 7.651, 6.369], [4.312, 3.339, 10.715], [1.662, 3.305, 10.757], [3.227, 8.516, 6.84], [9.785, 9.827, 12.354], [2.841, 4.1, 13.073], [1.896, 10.45, 12.694], [3.613, 6.975, 6.512], [7.921, 3.939, 11.446], [6.285, 5.795, 10.889], [6.135, 9.835, 6.442], [8.955, 5.891, 10.004], [0.512, 7.299, 9.278], [7.446, 5.54, 13.453], [0.296, 9.447, 8.04], [5.799, 5.492, 6.817], [7.468, 7.119, 13.807], [1.255, 9.48, 10.492], [1.169, -0.258, 24.314], [5.004, 8.496, 23.834], [6.059, 8.405, 20.185], [-0.199, -0.255, 25.786], [7.942, 9.864, 18.294], [9.006, 1.491, 25.414], [1.169, 6.742, 24.312], [9.006, 8.49, 25.416], [4.616, 3.173, 18.113], [3.454, 8.546, 19.528], [8.369, 1.206, 20.921], [5.299, 0.05, 19.061], [5.049, 6.745, 25.793], [7.386, 6.861, 20.397], [7.861, -0.259, 25.842], [5.005, 4.941, 21.681], [2.281, 1.492, 24.03], [-0.176, 5.01, 21.75], [3.766, 3.314, 21.932], [1.044, 3.251, 22.18], [-0.198, 6.744, 25.787], [7.861, 3.242, 25.841], [3.754, 8.49, 25.418], [6.418, 6.742, 24.319], [6.184, 2.005, 19.996], [-0.246, 4.997, 23.829], [7.249, -0.285, 20.069], [7.529, 1.492, 24.03], [7.004, 2.121, 17.395], [0.798, 8.801, 20.046], [2.276, 3.187, 20.418], [1.169, 3.242, 24.313], [4.801, 8.593, 21.716], [7.86, 6.741, 25.843], [5.05, -0.256, 25.791], [7.53, 4.993, 24.03], [1.747, 3.078, 18.38], [4.807, 1.514, 21.66], [7.532, 8.491, 24.03], [5.05, 3.244, 25.793], [3.753, 4.991, 25.419], [-0.112, 2.049, 17.365], [9.141, 6.469, 21.223], [3.754, 1.49, 25.42], [4.153, 9.475, 17.69], [6.165, 6.748, 22.222], [-0.245, 8.496, 23.83], [5.003, 4.996, 23.835], [2.334, 0.224, 18.209], [-0.199, 3.243, 25.785], [2.609, 3.242, 25.841], [10.057, 8.408, 16.946], [8.957, 3.509, 21.754], [10.068, 1.645, 21.766], [6.26, 3.126, 22.2], [6.418, -0.259, 24.319], [3.5, -0.372, 21.722], [3.392, 1.572, 20.208], [3.496, 4.879, 20.024], [2.609, -0.259, 25.841], [7.67, 8.239, 17.166], [-0.246, 1.496, 23.828], [2.282, 8.492, 24.026], [0.623, -0.218, 22.149], [9.005, 4.992, 25.415], [6.418, 3.242, 24.319], [5.003, 1.497, 23.835], [2.024, -0.154, 20.225], [6.086, -0.179, 22.074], [2.608, 6.741, 25.84], [-0.226, 8.344, 21.61], [2.281, 4.992, 24.028], [5.526, 1.766, 18.076], [0.934, 8.902, 16.026], [6.631, 4.871, 20.44], [10.102, 4.762, 17.3], [8.742, 3.315, 19.17], [5.461, 4.155, 12.777], [2.486, 2.488, 14.257], [4.699, 0.784, 16.827], [7.484, 3.139, 20.759], [8.436, 8.817, 20.969], [8.579, 7.648, 12.746], [0.916, 0.105, 15.881], [0.957, 6.705, 22.213], [1.184, 3.777, 12.428], [3.256, 6.639, 19.386], [-0.211, 3.501, 18.357], [1.676, 6.536, 18.88], [7.769, 6.846, 18.487], [0.518, 4.404, 19.924], [1.736, 1.616, 17.223], [0.792, 8.226, 14.507], [4.275, 6.481, 18.069], [0.802, 1.543, 20.222], [2.589, 2.304, 15.932], [3.851, 6.8, 21.274], [5.712, 8.565, 17.031], [0.899, 2.579, 13.589], [2.528, 8.458, 16.672]]}, "run_times": ["melt and quench of 2 cells with the learned potential PET-MAD, 64 runs (172 atoms): 3,551 to 6,414 s each on 4 vCPUs (AMD EPYC, Intel Xeon).", "r²SCAN relaxation, 128 runs (172 atoms): 168 to 1,793 s each on 16 vCPUs (AMD EPYC, Intel Xeon).", "HSE06 single point, 2 runs (172 atoms): 1,101 to 1,253 s each on 16 vCPUs (AMD EPYC, Intel Xeon)."]}